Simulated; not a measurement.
{"formula": "CoMnCr2O6", "space_group": "R3", "property": "a calculation that gave no result", "of": {"calculation": "a slab", "settings": {"faces": 3, "most_electrons": 3000, "hybrid_electrons": 1650, "states": true, "thickness": 12, "hybrid": true}, "face": "(0 0 0 1)"}, "method": {"name": "a slab, for the crystal as relaxed in r²SCAN+U (U = 2.3 eV on Co, 1.7 eV on Mn and 1 eV on Cr)", "program": "dft"}, "notes": ["The remaining notes are on the crystal's structure and ground state.", "In our tests on oxides, the gap in r²SCAN with a U missed measured ones by 0.5 eV on average, and was about as often too wide as too narrow.", "r²SCAN+U can choose the wrong magnetic order, or give one to a crystal that really has none."], "structure": {"cell": {"a": 4.991, "c": 13.526}, "sites": [["Co", "3a", 0, 0, 0], ["Mn", "3a", 0, 0, 0.486], ["Cr", "3a", 0, 0, 0.2886], ["Cr", "3a", 0, 0, 0.7948], ["O", "9b", 0.0157, 0.3003, 0.3919], ["O", "9b", 0.021, 0.6742, 0.5528]], "relaxed_in": "r²SCAN+U (U = 2.3 eV on Co, 1.7 eV on Mn and 1 eV on Cr)", "starting_structure": "a calculated one from the Alexandria database"}, "ground_state": {"method": "r²SCAN+U", "program": "dft", "energy_above_hull_meV_per_atom": 27, "magnetic_order": "ferrimagnetic"}, "notes_on_the_results": {"notes": ["The slab of (0 0 0 1) gave no values. A run needed more time or memory than it was given."]}, "run_times": {"this_calculation": ["The learned potential PET-OMat, first guess at the structure, which DFT may not use (10 atoms): 9 s on 4 vCPUs (AMD EPYC).", "The learned potential PET-OMat, screening and relaxations of candidate slabs, 3 runs (at most 96 atoms): from 99 s (1 face) to 4.0 min (14 faces) on 16 vCPUs (AMD EPYC), summing to 7.7 min.", "r²SCAN+U single point, with its SCF unconverged (50 atoms, 25 k-points, spin-polarised, cell with vacuum): 47 min on 16 vCPUs (Intel Xeon).", "r²SCAN+U single point, unfinished (50 atoms, 25 k-points, spin-polarised, cell with vacuum): 5.0 h on 32 vCPUs (Intel Xeon).", "r²SCAN+U single point, 15 runs (spin-polarised): from 20 s (20 atoms, 90 k-points) to 27 min (60 atoms, 88 k-points, cell with vacuum) on 16 vCPUs, summing to 75 min.", "r²SCAN+U single point, 4 runs (10 atoms, spin-polarised): from 45 s (150 k-points) to 1.9 min (312 k-points) on 4 vCPUs (Intel Xeon), summing to 5.6 min.", "r²SCAN+U single point (120 atoms, 48 k-points, spin-polarised, cell with vacuum): 37 min on 32 vCPUs (Intel Xeon).", "r²SCAN+U relaxation in a fixed cell, 9 runs (spin-polarised): from 10 s (10 atoms, 150 k-points, 5 steps) to 9.6 min (50 atoms, 56 k-points, cell with vacuum, 5 steps) on 16 vCPUs, summing to 25 min.", "r²SCAN+U single point with band energies, 2 runs (spin-polarised, cell with vacuum): 4.9 min (60 atoms, 24 k-points, bands at 29 k-points) and 13 min (50 atoms, 121 k-points, bands at 38 k-points) on 16 vCPUs (Intel Xeon).", "r²SCAN+U single point with band energies (10 atoms, 81 k-points, bands at 1 k-point, spin-polarised): 15 s on 4 vCPUs (Intel Xeon).", "HSE06 single point with band energies (10 atoms, 81 k-points, bands at 3 k-points, spin-polarised): 18 s on 16 vCPUs (AMD EPYC).", "HSE06 single point, with its SCF unconverged (30 atoms, 20 k-points, spin-polarised, cell with vacuum): 10 min on 16 vCPUs (Intel Xeon).", "HSE06 single point, 2 runs (spin-polarised, cell with vacuum): 70 min (30 atoms, 20 k-points) and 72 min (40 atoms, 12 k-points) on 16 vCPUs (Intel Xeon).", "Together these used 267 vCPU-hours."]}}